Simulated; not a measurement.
{"formula": "Ga4SbAs3", "space_group": "P-43m", "property": "point defect", "of": {"defect": "As on Sb's site"}, "method": {"name": "DD-RSH-CAM supercell at one k-point, with the atoms relaxed from where r²SCAN+rVV10 left them after a search in PBEsol, and corrected for its size, with r²SCAN+rVV10's changes of energy in a larger supercell of 96 atoms", "program": "VASP 6.6.1, with our DFT code for the band gap and the permittivities, and pydefect 0.10.1 for the correction", "known_error": "This sort of defect wasn't checked systematically, but donors' levels deeper than 0.1 eV were 0.4 eV from measured ones on average, and anion vacancies' 0.2 eV; those tests had no larger supercell and no relaxation in the hybrid."}, "notes": ["Those differ slightly, which adds to the error of any difference between the runs, and can by itself fail a check.", "Charges from +2 to −2 were calculated, in a supercell of 48 atoms whose images lie 10.0 Å apart. There, at one mean-value k-point, away from Γ, VASP relaxed 13 defect structures with PBEsol, and then, with r²SCAN+rVV10, the best at each charge that the defect held. A relaxation stops, often at its first step in the second functional, once it is predicted to gain under 4 meV more in the first or 8 meV in the second, and that gain is counted. One that runs out of steps may have up to 50 meV left. The size correction (after Kumagai and Oba) uses a static permittivity of 13.4, from our DFT code's perturbation theory with r²SCAN. That functional gives this crystal a direct gap of only 0.49 eV, so the permittivity is a rough one, from a coarse k-mesh that avoids the points of high symmetry.", "An electron that might trap itself beside it wasn't sought. Only the nearest neighbours are listed, so longer bonds may be left out.", "The remaining notes are on the crystal's structure and ground state.", "With spin–orbit coupling a gap in r²SCAN+rVV10 is usually too narrow, so it needn't be nearer the real one than the gap without."], "caution": "The crystal's structure or ground state is in some doubt; see the notes after the results.", "values": {"host_band_gap_eV": 0.91, "stable_charges": [0], "transition_levels": []}, "structure": {"cell": {"a": 5.764}, "sites": [["Ga", "4e", 0.2584, 0.2584, 0.2584], ["Sb", "1a", 0, 0, 0], ["As", "3c", 0, 0.5, 0.5]], "relaxed_in": "r²SCAN+rVV10", "starting_structure": "an ordered model of a disordered alloy, made by putting other elements into a structure from the Materials Project or the Crystallography Open Database and relaxing it with the learned potential PET-OMat"}, "ground_state": {"method": "r²SCAN+rVV10", "program": "our DFT code", "energy_above_hull_meV_per_atom": 29, "magnetic_order": "none"}, "notes_on_the_results": {"notes": ["VASP then relaxed the perfect cell and one of the defect's structures in DD-RSH-CAM, on the same lattice but without dispersion forces. The perfect cell's atoms moved by up to 0.01 Å, which gained 0.00 eV, and the defect's structures were given the same moves beforehand. The valence-band top is the perfect cell's highest level, moved by r²SCAN's step from its k-point to the true top. The gap of 0.91 eV is DD-RSH-CAM's by our DFT code on r²SCAN's structure, plus the 0.02 eV by which relaxing widened it at the cell's k-point. These values leave out spin–orbit coupling, which narrows the ground state's gap by 0.14 eV. DD-RSH-CAM's share of exact exchange falls from 100% at short range to 8% at long range, which is the inverse of the crystal's electronic permittivity, and is half way between at 0.4 Å.", "With r²SCAN+rVV10, VASP also relaxed the states that are stable or nearly so in a larger supercell, of 96 atoms whose images lie 14.1 Å apart, and corrected them likewise. That changed their energies by +0.01 eV at 0. DD-RSH-CAM wasn't run in that cell, and its energies at those charges are given the same changes.", "The defect is neutral at every Fermi level, with no level found in the gap. No positive state was found to be stable in the gap. No negative state was found to be stable in the gap.", "Counting from the valence-band top, the study from r²SCAN+rVV10's energies, in HSE06's gap of 0.8 eV, has no level in the gap.", "At a charge of 0, it has 4 Ga at 2.45 Å, where Sb had 4 Ga at 2.57 Å.", "The defect's own relaxation in DD-RSH-CAM gained 0.01 eV at 0.", "The remaining notes are on the crystal's structure and ground state.", "In r²SCAN+rVV10, a gap as narrow as this crystal's is often half the real one, or less."]}, "run_times": {"this_property": ["Our DFT code, r²SCAN DFPT permittivity and Born charges with their ground state (8 atoms, 256 k-points, further k-points of its own for the field's response): 22 s on 16 vCPUs (AMD EPYC).", "Our DFT code, RPA@r²SCAN dielectric matrix at one q-point with its ground state (8 atoms, 4 k-points, 799 empty bands, 150 eV screening cutoff): 10 s on 16 vCPUs (AMD EPYC).", "Our DFT code, DD-RSH-CAM single point (8 atoms, 5×5×5 k-mesh): 27 s on 16 vCPUs (AMD EPYC).", "Our DFT code, DD-RSH-CAM's screened stand-in single point with band energies (8 atoms, 5×5×5 k-mesh, bands at 1 k-point): 43 s on 16 vCPUs (AMD EPYC).", "Our DFT code, r²SCAN single point, 2 runs (8 atoms): 6 s (54 k-points) and 8 s (256 k-points) on 4 vCPUs (AMD EPYC).", "Our DFT code, r²SCAN single point with band energies, 3 runs (8 atoms): from 4 s (5×5×5 k-mesh, bands at 4 k-points) to 14 s (128 k-points, bands at 48 k-points) on 4 vCPUs (AMD EPYC), summing to 25 s.", "Our DFT code, HSE06 single point with band energies (8 atoms, 5×5×5 k-mesh, bands at 1 k-point): 26 s on 16 vCPUs (AMD EPYC).", "Our DFT code, r²SCAN DFPT permittivity and Born charges with their ground state (8 atoms, 54 k-points): 3.7 min on 4 vCPUs (Intel Xeon Platinum 8259CL).", "Our DFT code, r²SCAN DFPT Γ-point phonons with their ground state (8 atoms, 54 k-points): 6.3 min on 4 vCPUs (AMD EPYC 9R45).", "pydefect, finite-size charge corrections, 12 runs: 1 to 2 s each on 4 vCPUs (AMD EPYC), summing to 23 s.", "Its runs, timed or not, include those on the perfect crystal, and the semilocal search for the defect's structures."]}}